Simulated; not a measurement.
{"material": "amorphous Hf₀.₈Zr₀.₂O₂ on monolayer MoTe₂", "family": "amorphous insulators on monolayer channels", "design": {"channel": "MoTe2", "host": "Hf", "guest": "Zr", "share": 0.2, "nitrogen": 0}, "what": "one periodic stack of amorphous Hf₀.₈Zr₀.₂O₂ and monolayer MoTe₂, with two interfaces", "formula": "Hf36Mo12Zr9H8O94Te24", "method": "A stack is periodic, with one perfect trigonal prismatic sheet of 12 formula units between the two faces of a film of the insulator. The film was melted and quenched alone by the learned potential PET-MAD, with every mass set to 25 u, and four hydrogens on each face, which extra anions balance (two H₂O in an oxide). Restraints kept it within 21 Å, the anions apart, and each hydrogen on an anion near its face. That potential, with D3's dispersion, laid the sheet on the film and set the stack's height. Then r²SCAN+rVV10 relaxed its atoms for up to about eight steps at Γ, and r²SCAN at one other k-point lined up the sheet and the film's middle by the potentials at their atoms. The insulator's edges are medians over 6 cells of the glass alone, which PET-MAD quenched and r²SCAN relaxed. They are from PBE0 with 1/ε∞ of exact exchange, in one snapshot of PET-MAD's zero-point and 300 K vibrations. The sheet is cut from the 2H crystal, as r²SCAN+rVV10 relaxes that. Its edges are the free sheet's in HSE06, each moved as spin–orbit coupling moves r²SCAN's. The code is our DFT code, but for the crystal, the spin–orbit shifts and the glass's ε∞, which are VASP's.", "check_against_measurements": {"summary": "This method failed its check, against 20 barriers for holes by photoemission on MoS₂ and WS₂ of one or more layers. A change of insulator was 1.31 eV off (root mean square), where 0.5 was allowed and predicting no change gives 1.28. The values were 1.0 eV off, and the worst, one each of TiO₂ and ZnO, 2.5 eV. Three changes of channel on silica were 0.95 eV off, against 0.57. Six conduction edges by internal photoemission were from 0.4 eV too low to 1.4 eV too high. These figures are from before hydrogen was tethered to the anions in the melt. The channel's gap, which the barrier for electrons subtracts, is unchecked, as are the density, the permittivity and the bonds.", "properties": {}}, "caveats": ["The barriers rest on the dipoles of the film's faces, which the potential and the assumed amount of hydrogen set, and the standard errors leave that out. The potential feels no long-range field, and nothing keeps a film unpolarised. So a stack's barriers are for the film's middle, between faces whose own can differ by 2 eV. An insulator that is grown on a sheet may meet it quite differently, and its screening of the sheet's gap isn't included.", "A stack has a gap if r²SCAN gives it over 0.3 eV at its one k-point. The others are averaged in, and the mean is unsound if they are the majority.", "By our own rule, a cell is partly crystallised if its cations' strongest Bragg peak is over half a perfect crystal's. Glassy ones have 0.15 to 0.4 of it, and some lie between.", "The hybrid's gaps of these glasses can miss those of real films by about 2 eV either way. Silica's is 9.9 eV against a measured 8.9 (Afanas'ev and Stesmans, 2000).", "The quick quench leaves defects in some films, such as molecules of water, or silicon with under four anions."], "this_stack": {"electron_barrier_ev": 1.462, "hole_barrier_ev": 3.233, "r2scan_gap_at_one_k_point_ev": 1.529}, "mean_of_all_stacks": {"electron_barrier_ev": 1.819, "hole_barrier_ev": 2.875, "percent_with_a_gap": 100.0}, "partly_crystallised": false, "strongest_bragg_peak_of_the_cations": 0.222, "closest_pair_across_without_hydrogen": {"atoms": "Te–O", "angstrom": 3.12}, "hydrogens_on_no_anion": 0, "quench_ps": 13.8, "structure_from_learned_potential": {"lattice_angstrom": [[12.271, 0.0, 0.0], [-6.135, 10.627, 0.0], [0.0, 0.0, 24.943]], "sites_fractional": [["Mo", 0.1652, 0.6727, 0.0663], ["Te", 0.8326, 0.3388, 0.995], ["Te", 0.8296, 0.3389, 0.1394], ["Mo", 0.3306, 0.0052, 0.0653], ["Te", 0.9986, 0.6729, 0.9941], ["Te", 0.9988, 0.6713, 0.1389], ["Mo", 0.1663, 0.1727, 0.0674], ["Te", 0.8325, 0.8402, 0.9972], ["Te", 0.8317, 0.8387, 0.1392], ["Mo", 0.3317, 0.506, 0.0666], ["Te", 0.9995, 0.1744, 0.9972], ["Te", 0.9992, 0.1732, 0.1396], ["Mo", 0.4985, 0.8393, 0.0663], ["Te", 0.1639, 0.5045, 0.9948], ["Te", 0.1664, 0.5077, 0.1391], ["Mo", 0.4984, 0.34, 0.0652], ["Te", 0.163, 0.0053, 0.9942], ["Te", 0.1664, 0.0057, 0.1388], ["Mo", 0.6645, 0.672, 0.0672], ["Te", 0.3304, 0.3384, 0.9938], ["Te", 0.3336, 0.3403, 0.1385], ["Mo", 0.8315, 0.0068, 0.068], ["Te", 0.4988, 0.6722, 0.9945], ["Te", 0.4979, 0.6728, 0.1387], ["Mo", 0.6648, 0.1722, 0.0666], ["Te", 0.3319, 0.8385, 0.9933], ["Te", 0.3317, 0.84, 0.1378], ["Mo", 0.8324, 0.5061, 0.0665], ["Te", 0.4989, 0.172, 0.9938], ["Te", 0.4959, 0.1725, 0.1367], ["Mo", 0.9996, 0.8387, 0.0675], ["Te", 0.6667, 0.5074, 0.9941], ["Te", 0.6647, 0.5051, 0.1379], ["Mo", 0.9986, 0.3408, 0.0682], ["Te", 0.6665, 0.0059, 0.9948], ["Te", 0.6635, 0.0055, 0.139], ["Hf", 0.3795, 0.4374, 0.5256], ["O", 0.6947, 0.1594, 0.7187], ["O", 0.3614, 0.9397, 0.3428], ["O", 0.3556, 0.2929, 0.4717], ["O", 0.53, 0.5652, 0.4786], ["O", 0.4675, 0.9875, 0.638], ["O", 0.6827, 0.3848, 0.7612], ["O", 0.0413, 0.7528, 0.5588], ["O", 0.2422, 0.1356, 0.384], ["Hf", 0.9484, 0.4992, 0.3427], ["O", 0.661, 0.3432, 0.4705], ["O", 0.7977, 0.7478, 0.3303], ["O", 0.3059, 0.9256, 0.8232], ["O", 0.9223, 0.6194, 0.8217], ["Hf", 0.5083, 0.7189, 0.4791], ["O", 0.4017, 0.279, 0.7988], ["O", 0.172, 0.4505, 0.6191], ["Hf", 0.0387, 0.0649, 0.4017], ["O", 0.017, 0.5367, 0.5957], ["Zr", 0.8769, 0.5859, 0.5883], ["Hf", 0.5738, 0.1699, 0.4364], ["O", 0.8729, 0.5265, 0.5053], ["Hf", 0.194, 0.3013, 0.637], ["Hf", 0.731, 0.8684, 0.3531], ["Hf", 0.9779, 0.509, 0.797], ["O", 0.1273, 0.2499, 0.3667], ["Hf", 0.8816, 0.0175, 0.6206], ["Hf", 0.195, 0.9828, 0.7918], ["O", 0.2027, 0.8396, 0.4386], ["O", 0.6159, 0.919, 0.3183], ["O", 0.5936, 0.8037, 0.4084], ["O", 0.1959, 0.9662, 0.6277], ["Hf", 0.9802, 0.092, 0.7428], ["O", 0.3722, 0.6042, 0.5396], ["O", 0.1019, 0.075, 0.4813], ["Hf", 0.0269, 0.8566, 0.664], ["O", 0.3088, 0.9676, 0.5401], ["O", 0.9309, 0.5049, 0.7125], ["O", 0.7211, 0.448, 0.625], ["O", 0.3211, 0.4858, 0.4182], ["O", 0.1312, 0.5524, 0.8501], ["O", 0.8027, 0.0166, 0.6916], ["O", 0.0924, 0.5386, 0.4645], ["O", 0.1432, 0.6056, 0.7544], ["O", 0.9687, 0.3287, 0.5297], ["Hf", 0.6689, 0.5129, 0.4884], ["O", 0.2208, 0.2316, 0.5616], ["O", 0.343, 0.067, 0.7316], ["Hf", 0.6447, 0.5436, 0.3363], ["Zr", 0.2899, 0.1309, 0.5218], ["O", 0.4781, 0.4089, 0.3608], ["O", 0.5773, 0.6627, 0.3165], ["Zr", 0.2325, 0.572, 0.3994], ["O", 0.366, 0.74, 0.4398], ["Hf", 0.2783, 0.5732, 0.7867], ["O", 0.881, 0.681, 0.6549], ["Hf", 0.7655, 0.5176, 0.7074], ["Hf", 0.2804, 0.3147, 0.7615], ["O", 0.0655, 0.9145, 0.3686], ["Hf", 0.2525, 0.9779, 0.3848], ["Hf", 0.5907, 0.6467, 0.7327], ["O", 0.9848, 0.6374, 0.3987], ["O", 0.0162, 0.1883, 0.6028], ["O", 0.3314, 0.2949, 0.6818], ["O", 0.8705, 0.3356, 0.4102], ["O", 0.5917, 0.5101, 0.6859], ["Zr", 0.2128, 0.8135, 0.5924], ["O", 0.4257, 0.5261, 0.7624], ["O", 0.0819, 0.4443, 0.3568], ["O", 0.5024, 0.8692, 0.5238], ["O", 0.5269, 0.2503, 0.6776], ["O", 0.5224, 0.9837, 0.4304], ["Hf", 0.6223, 0.0018, 0.68], ["O", 0.7809, 0.4854, 0.327], ["Hf", 0.1151, 0.5791, 0.6743], ["O", 0.9714, 0.1806, 0.442], ["O", 0.8559, 0.3105, 0.3102], ["O", 0.8651, 0.1133, 0.7955], ["Hf", 0.5148, 0.3773, 0.6288], ["O", 0.007, 0.0101, 0.6762], ["Hf", 0.7711, 0.9337, 0.8322], ["Hf", 0.5118, 0.2342, 0.7611], ["O", 0.6429, 0.995, 0.8387], ["O", 0.9571, 0.7821, 0.4696], ["O", 0.8839, 0.918, 0.7778], ["Zr", 0.6897, 0.9994, 0.5239], ["O", 0.62, 0.7721, 0.7951], ["Hf", 0.3674, 0.8902, 0.4823], ["O", 0.8656, 0.0153, 0.8989], ["O", 0.0482, 0.613, 0.2856], ["O", 0.6158, 0.1563, 0.2442], ["O", 0.5906, 0.21, 0.3615], ["Hf", 0.9572, 0.2505, 0.3684], ["O", 0.6825, 0.8217, 0.511], ["O", 0.5403, 0.4246, 0.5485], ["Zr", 0.6842, 0.2923, 0.2973], ["O", 0.147, 0.1247, 0.7787], ["Hf", 0.4585, 0.9169, 0.81], ["O", 0.1242, 0.7459, 0.6647], ["O", 0.5034, 0.9044, 0.7366], ["O", 0.1927, 0.3896, 0.5097], ["O", 0.2206, 0.7241, 0.522], ["O", 0.7728, 0.6559, 0.539], ["O", 0.2042, 0.395, 0.8041], ["Hf", 0.0554, 0.687, 0.4792], ["Hf", 0.0476, 0.2074, 0.5186], ["O", 0.0564, 0.855, 0.7435], ["O", 0.8733, 0.0298, 0.5304], ["O", 0.7629, 0.6593, 0.7516], ["O", 0.5519, 0.1294, 0.8091], ["O", 0.7064, 0.1626, 0.4918], ["O", 0.0649, 0.8967, 0.8467], ["O", 0.3848, 0.0819, 0.4519], ["O", 0.8868, 0.058, 0.3499], ["Zr", 0.382, 0.0816, 0.6527], ["Hf", 0.86, 0.8439, 0.5147], ["Hf", 0.464, 0.8556, 0.363], ["O", 0.333, 0.6832, 0.3391], ["Hf", 0.3157, 0.3244, 0.3957], ["O", 0.2715, 0.6893, 0.6156], ["Hf", 0.8499, 0.3536, 0.4855], ["Hf", 0.9065, 0.7525, 0.3913], ["O", 0.8619, 0.8925, 0.4214], ["O", 0.4059, 0.197, 0.5856], ["O", 0.5499, 0.7229, 0.6685], ["O", 0.7055, 0.0123, 0.6011], ["O", 0.1085, 0.2642, 0.7087], ["Hf", 0.914, 0.7741, 0.8073], ["O", 0.5992, 0.4048, 0.2703], ["O", 0.388, 0.454, 0.6092], ["O", 0.2846, 0.5739, 0.7009], ["O", 0.9154, 0.8824, 0.5915], ["Zr", 0.3841, 0.6179, 0.6335], ["O", 0.7231, 0.5912, 0.4127], ["Zr", 0.1511, 0.5192, 0.5445], ["O", 0.7919, 0.7799, 0.8652], ["O", 0.8624, 0.337, 0.8216], ["O", 0.3994, 0.7339, 0.8249], ["Hf", 0.7355, 0.1734, 0.7962], ["H", 0.5998, 0.0712, 0.2463], ["H", 0.1359, 0.6436, 0.2786], ["H", 0.4895, 0.6392, 0.3176], ["H", 0.516, 0.3657, 0.2549], ["H", 0.1627, 0.6345, 0.8659], ["H", 0.8324, 0.8041, 0.9], ["H", 0.9126, 0.1054, 0.8952], ["H", 0.5353, 0.7502, 0.8099]]}, "structure_after_r2scan": {"lattice_angstrom": [[12.271, 0.0, 0.0], [-6.135, 10.627, 0.0], [0.0, 0.0, 24.943]], "sites_fractional": [["Mo", 0.1878, 0.7068, 0.0823], ["Te", 0.854, 0.3729, 0.0105], ["Te", 0.8507, 0.3719, 0.1553], ["Mo", 0.3532, 0.0388, 0.0815], ["Te", 0.021, 0.7059, 0.0099], ["Te", 0.0212, 0.7072, 0.1544], ["Mo", 0.1883, 0.207, 0.0819], ["Te", 0.8553, 0.8715, 0.0096], ["Te", 0.8543, 0.8733, 0.1538], ["Mo", 0.354, 0.54, 0.0821], ["Te", 0.0222, 0.2087, 0.01], ["Te", 0.0204, 0.2049, 0.154], ["Mo", 0.5207, 0.8728, 0.0814], ["Te", 0.1863, 0.5392, 0.0105], ["Te", 0.1879, 0.5403, 0.1547], ["Mo", 0.5216, 0.375, 0.0813], ["Te", 0.1871, 0.0398, 0.0094], ["Te", 0.1876, 0.0397, 0.154], ["Mo", 0.6873, 0.707, 0.0816], ["Te", 0.3543, 0.374, 0.0094], ["Te", 0.355, 0.3736, 0.154], ["Mo", 0.8556, 0.0392, 0.0806], ["Te", 0.5202, 0.706, 0.0093], ["Te", 0.521, 0.7072, 0.154], ["Mo", 0.6872, 0.205, 0.0821], ["Te", 0.3535, 0.8725, 0.0094], ["Te", 0.3553, 0.8737, 0.1543], ["Mo", 0.8543, 0.5401, 0.0824], ["Te", 0.521, 0.2064, 0.0097], ["Te", 0.5195, 0.2068, 0.1524], ["Mo", 0.0214, 0.8727, 0.082], ["Te", 0.689, 0.541, 0.0094], ["Te", 0.688, 0.5423, 0.1536], ["Mo", 0.0198, 0.3731, 0.0831], ["Te", 0.6878, 0.0396, 0.0091], ["Te", 0.6896, 0.0375, 0.1527], ["Hf", 0.3795, 0.4353, 0.5192], ["O", 0.6882, 0.151, 0.7143], ["O", 0.3518, 0.9261, 0.3394], ["O", 0.3457, 0.2829, 0.4689], ["O", 0.5292, 0.5617, 0.4731], ["O", 0.4609, 0.9803, 0.6337], ["O", 0.6776, 0.3788, 0.756], ["O", 0.0389, 0.7471, 0.5541], ["O", 0.2355, 0.1272, 0.3787], ["Hf", 0.9386, 0.4872, 0.3401], ["O", 0.6532, 0.3344, 0.4681], ["O", 0.7927, 0.7372, 0.3251], ["O", 0.3018, 0.9173, 0.8165], ["O", 0.9178, 0.6132, 0.8159], ["Hf", 0.5036, 0.7135, 0.474], ["O", 0.3978, 0.2718, 0.7922], ["O", 0.1635, 0.4426, 0.6156], ["Hf", 0.0309, 0.0544, 0.396], ["O", 0.0125, 0.5302, 0.59], ["Zr", 0.8735, 0.5818, 0.584], ["Hf", 0.5657, 0.1626, 0.4321], ["O", 0.8662, 0.5187, 0.5009], ["Hf", 0.1838, 0.291, 0.6317], ["Hf", 0.7238, 0.8565, 0.3476], ["Hf", 0.9756, 0.5043, 0.7924], ["O", 0.1206, 0.2413, 0.3632], ["Hf", 0.8741, 0.0087, 0.6168], ["Hf", 0.1915, 0.9764, 0.7866], ["O", 0.1957, 0.8335, 0.4352], ["O", 0.61, 0.9105, 0.3128], ["O", 0.5882, 0.7975, 0.4034], ["O", 0.1914, 0.9583, 0.6233], ["Hf", 0.9739, 0.0835, 0.7393], ["O", 0.3685, 0.5988, 0.5342], ["O", 0.0916, 0.064, 0.4751], ["Hf", 0.0228, 0.8509, 0.6594], ["O", 0.3071, 0.9622, 0.5364], ["O", 0.9267, 0.4978, 0.7074], ["O", 0.7175, 0.4442, 0.6204], ["O", 0.31, 0.4732, 0.4196], ["O", 0.1274, 0.5433, 0.8447], ["O", 0.7954, 0.0068, 0.6882], ["O", 0.0934, 0.5347, 0.4606], ["O", 0.1404, 0.5979, 0.7489], ["O", 0.9638, 0.3222, 0.5244], ["Hf", 0.667, 0.5067, 0.484], ["O", 0.1965, 0.2007, 0.5605], ["O", 0.339, 0.0612, 0.7256], ["Hf", 0.6383, 0.5323, 0.3313], ["Zr", 0.2785, 0.1189, 0.5185], ["O", 0.4701, 0.4049, 0.3586], ["O", 0.5731, 0.6561, 0.3137], ["Zr", 0.2269, 0.5627, 0.395], ["O", 0.3602, 0.7341, 0.4344], ["Hf", 0.2743, 0.5652, 0.7828], ["O", 0.8769, 0.6758, 0.6508], ["Hf", 0.7612, 0.5135, 0.7034], ["Hf", 0.2753, 0.3071, 0.7558], ["O", 0.0581, 0.9044, 0.3644], ["Hf", 0.2454, 0.9692, 0.3801], ["Hf", 0.5874, 0.642, 0.7301], ["O", 0.9785, 0.628, 0.3953], ["O", 0.0019, 0.1819, 0.5993], ["O", 0.3247, 0.2872, 0.676], ["O", 0.8695, 0.3338, 0.4074], ["O", 0.5869, 0.5057, 0.6816], ["Zr", 0.2112, 0.8063, 0.5888], ["O", 0.4233, 0.52, 0.7592], ["O", 0.0766, 0.4345, 0.3532], ["O", 0.4977, 0.8633, 0.518], ["O", 0.5229, 0.2456, 0.6717], ["O", 0.5173, 0.9774, 0.4247], ["Hf", 0.6164, 0.993, 0.6758], ["O", 0.7752, 0.4773, 0.3219], ["Hf", 0.109, 0.5688, 0.6695], ["O", 0.9624, 0.1713, 0.4378], ["O", 0.8477, 0.2998, 0.3082], ["O", 0.8589, 0.106, 0.7914], ["Hf", 0.5108, 0.3733, 0.6241], ["O", 0.9998, 0.0023, 0.672], ["Hf", 0.7697, 0.9321, 0.8319], ["Hf", 0.508, 0.2267, 0.7555], ["O", 0.6385, 0.9892, 0.8353], ["O", 0.952, 0.7745, 0.4651], ["O", 0.8808, 0.9132, 0.7763], ["Zr", 0.6842, 0.9917, 0.5199], ["O", 0.6204, 0.7674, 0.7931], ["Hf", 0.3622, 0.8842, 0.4772], ["O", 0.8567, 0.0106, 0.8999], ["O", 0.0437, 0.6007, 0.2843], ["O", 0.6038, 0.1113, 0.258], ["O", 0.5905, 0.2135, 0.3591], ["Hf", 0.9514, 0.242, 0.3645], ["O", 0.677, 0.8145, 0.506], ["O", 0.5373, 0.4223, 0.5439], ["Zr", 0.6754, 0.2771, 0.2902], ["O", 0.1427, 0.1179, 0.7736], ["Hf", 0.4551, 0.9091, 0.806], ["O", 0.1178, 0.7365, 0.6595], ["O", 0.4986, 0.8963, 0.7323], ["O", 0.1881, 0.3765, 0.5116], ["O", 0.2183, 0.7189, 0.5181], ["O", 0.7696, 0.6506, 0.5345], ["O", 0.1981, 0.386, 0.7985], ["Hf", 0.0518, 0.6808, 0.4752], ["Hf", 0.0376, 0.1964, 0.5149], ["O", 0.0517, 0.8489, 0.7387], ["O", 0.8667, 0.0206, 0.5266], ["O", 0.7592, 0.655, 0.7478], ["O", 0.5467, 0.1222, 0.804], ["O", 0.6995, 0.1536, 0.4871], ["O", 0.064, 0.8915, 0.842], ["O", 0.3763, 0.0726, 0.4467], ["O", 0.8816, 0.0486, 0.3452], ["Zr", 0.3774, 0.0772, 0.6469], ["Hf", 0.8556, 0.8374, 0.51], ["Hf", 0.4583, 0.8461, 0.3584], ["O", 0.3336, 0.671, 0.3352], ["Hf", 0.3076, 0.3144, 0.3926], ["O", 0.267, 0.6799, 0.6117], ["Hf", 0.8405, 0.3436, 0.4822], ["Hf", 0.8995, 0.742, 0.3869], ["O", 0.8526, 0.8807, 0.4161], ["O", 0.3995, 0.1944, 0.5799], ["O", 0.544, 0.7161, 0.6657], ["O", 0.6978, 0.0016, 0.5973], ["O", 0.102, 0.2551, 0.7038], ["Hf", 0.9104, 0.7699, 0.805], ["O", 0.5836, 0.3855, 0.2693], ["O", 0.3786, 0.4432, 0.6031], ["O", 0.28, 0.56, 0.6966], ["O", 0.9114, 0.8756, 0.5869], ["Zr", 0.3795, 0.6085, 0.6298], ["O", 0.7171, 0.5803, 0.4079], ["Zr", 0.1472, 0.5117, 0.5407], ["O", 0.7951, 0.7799, 0.865], ["O", 0.8583, 0.3317, 0.8148], ["O", 0.3961, 0.7263, 0.8203], ["Hf", 0.7304, 0.1664, 0.792], ["H", 0.6068, 0.0365, 0.2692], ["H", 0.1267, 0.6268, 0.271], ["H", 0.4853, 0.6338, 0.3139], ["H", 0.4995, 0.3458, 0.2547], ["H", 0.1569, 0.6156, 0.8678], ["H", 0.8356, 0.8062, 0.8996], ["H", 0.9009, 0.1003, 0.9049], ["H", 0.5356, 0.7448, 0.8077]]}, "definitions": "The barrier for holes is the channel's valence edge less the insulator's, and that for electrons is the insulator's conduction edge less the channel's. By our own rule, the glass's valence edge passes over one filled level for every 20 anions, which in oxides usually puts it 0.2 to 0.7 eV under the highest, and with nitrogen can put it further. Its conduction edge passes over up to as many empty levels that are spread over fewer than ten atoms.", "run_times": ["r²SCAN and HSE06 on the channel in our DFT code, 2 runs (3 to 12 atoms): 17 to 235 s each on 16 vCPUs (AMD EPYC, Intel Xeon).", "melt, quench and vibrations of the glass with PET-MAD, 6 runs (105 atoms): 1,433 to 2,146 s each on 4 vCPUs (AMD EPYC).", "r²SCAN relaxation of the glass in our DFT code, 6 runs (105 atoms): 159 to 619 s each on 16 vCPUs (AMD EPYC, Intel Xeon).", "levels of the glass in our DFT code, once with HSE06 and twice with dielectric-dependent PBE0, 6 runs (105 atoms): 418 to 557 s each on 16 vCPUs (AMD EPYC).", "melt and quench of the film with PET-MAD, 16 runs (147 atoms): 833 to 2,819 s each on 4 vCPUs (AMD EPYC, Intel Xeon).", "relaxation of the sheet on the film with PET-MAD and D3, 16 runs (183 atoms): 457 to 833 s each on 4 vCPUs (AMD EPYC).", "r²SCAN+rVV10 relaxation of the stack in our DFT code, 16 runs (183 atoms): 135 to 378 s each on 16 vCPUs (AMD EPYC, Intel Xeon)."]}